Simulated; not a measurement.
{"formula": "FeGeF4", "space_group": "Pmn2_1", "property": "orbital make-up of the electronic states", "method": {"name": "r²SCAN+U (U = 2.5 eV on Fe), with Löwdin's projections of the states", "program": "our DFT code", "known_error": "In our tests on eleven compounds of Cr to Ni, VASP's U, which acts on other orbitals than our DFT code's, gave the d states 1 to 9 points more of the valence edge, in one made the lowest empty state another band's, and moved the d states' centre up by up to 0.4 eV and the anion's p down by up to 0.6 in the five where those were compared, while another choice of orbitals often changes a share by 10 to 60% of itself."}, "notes": ["Our DFT code projects the states on free atoms' orbitals, made orthogonal by Löwdin's method, and our own script averages over energy, so counts and shares are approximate.", "A shell's centre is the mean energy of the middle 80% of its filled states, over all its element's atoms, and its marks are the means around their 10% and 90% points. Its count includes its share of the bonds, so a formally empty shell has one too.", "What a shell has below the lowest energy that is counted, as in the 2s bands of N, O and F, is left out, so its count can be short.", "Energies are from the valence-band top, and states are counted down to −12 eV, or −17 for Ge 4s. A shell may have gaps between its marks, so its centre is a mean and needn't be a level. Weight in a distant band can pull a mark far out, and the centre too.", "The U lowers the filled states of the shell that it acts on and raises the empty ones, so these figures depend on its size.", "The shares of the highest filled and the lowest empty state are means over any states that are degenerate with them. Those within 0.3 eV can differ, since a flatter band nearby can outweigh that state.", "The rest of the states lies in shells that aren't named, such as most elements' outer s, or in no orbital, as between the atoms. Most metals' empty p shells aren't projected on, so their neighbours' counts and shares take in part of that weight.", "The remaining notes are on the crystal's structure and ground state.", "In our tests on five chlorides and bromides, the gap in r²SCAN with a U was up to 1.5 eV too narrow. We have tested no fluoride, whose gap may be several eV too narrow.", "r²SCAN+U can choose the wrong magnetic order, or give one to a crystal that really has none."], "caution": "The crystal's structure or ground state is in some doubt; see the notes after the results.", "values": {"filled_shells": {"Fe 3d": {"electrons_per_atom": 6.1, "centre_eV": -3.22, "lower_mark_eV": -6.3, "upper_mark_eV": -0.2}, "Ge 4s": {"electrons_per_atom": 1.7, "centre_eV": -4.58, "lower_mark_eV": -8.9, "upper_mark_eV": -1.0}, "Ge 4p": {"electrons_per_atom": 0.9, "centre_eV": -4.63, "lower_mark_eV": -6.8, "upper_mark_eV": -1.1}, "F 2p": {"electrons_per_atom": 5.7, "centre_eV": -4.95, "lower_mark_eV": -7.0, "upper_mark_eV": -3.0}}, "shares_within_0.3_eV_of_the_valence_band_top_percent": {"Fe 3d": 93, "F 2p": 5, "Ge 4s": 1, "Ge 4p": 1, "the rest": 1}, "shares_within_0.3_eV_of_the_conduction_band_bottom_percent": {"Fe 3d": 72, "Ge 4p": 13, "F 2p": 4, "the rest": 11}, "shares_of_the_highest_filled_state_percent": {"Fe 3d": 88, "F 2p": 8, "Ge 4s": 2, "Ge 4p": 1, "the rest": 1}, "shares_of_the_lowest_empty_state_percent": {"Fe 3d": 36, "Ge 4p": 26, "F 2p": 6, "the rest": 33}}, "structure": {"cell": {"a": 5.884, "b": 5.479, "c": 5.377}, "sites": [["Fe", "2a", 0, 0.0397, 0], ["Ge", "2a", 0, 0.5914, 0.425], ["F", "2a", 0, 0.3805, 0.0839], ["F", "2a", 0, 0.8063, 0.7304], ["F", "4b", 0.2058, 0.8223, 0.2617]], "relaxed_in": "r²SCAN+U (U = 2.5 eV on Fe)", "starting_structure": "a calculated one from the Alexandria database"}, "ground_state": {"method": "r²SCAN+U", "program": "our DFT code", "energy_above_hull_meV_per_atom": 142, "magnetic_order": "antiferromagnetic"}, "notes_on_the_results": {"notes": ["The remaining notes are on the crystal's structure and ground state.", "Another structure of this formula, one from Alexandria in space group C2/c, lies 18 meV per atom below the crystal.", "The electrons with a U may settle in several states, and this is the lowest that a search found in this cell."]}, "run_times": {"this_property": ["Our DFT code, r²SCAN+U single point with density of states (12 atoms, 5×5×5 k-mesh, 1,100-point k-mesh for the density of states, spin-polarised): 79 s on 16 vCPUs (AMD EPYC)."]}}